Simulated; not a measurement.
{"formula": "CePtH", "space_group": "Cmcm", "property": "magnetic ground state among collinear orders", "method": {"name": "r²SCAN", "program": "dft", "known_error": "On compounds of Ce, Yb and the actinides in our tests, it told rightly whether a magnet has a net moment or is an antiferromagnet in 29 of 41, and gave moments to 30 of 43 that have no magnetic order. Its competing phases and elements may have used any of our builds. Put on one zero, their energies agreed within 0.13 meV per atom in nine of ten, but about one magnetic run in fifty ended in another state."}, "notes": ["The moments are spins alone, and a site's is that within a sphere whose radius is about 0.4 of its atom's shortest bond.", "The values with spin–orbit coupling rest on a further run, with no atom moved and the spins started along c. All the others leave it out. A small change in Ce's spin doesn't show that the coupling matters little.", "The polarisation is averaged over about 0.1 eV.", "r²SCAN leaves the 4f electron of trivalent Ce at the Fermi level, which can make an insulator a metal. A partly filled 4f shell has several states in r²SCAN, and a calculation can end in one that is up to 0.1 eV per atom above the lowest.", "r²SCAN can give a metal moments that are too large, or that the real one lacks, and can choose the wrong order.", "The moment on Ce is the spin alone, without the orbital moment, which opposes the spin and is usually larger."], "caution": "Some of these results are doubtful; see the notes after them.", "values": {"magnetic_order": "ferromagnetic", "kind_of_order_is_decided_in_this_method": false, "net_moment_μB_per_formula_unit": 0.85, "magnetisation_T": 0.2, "site_moments_μB": {"Ce": 0.76, "Pt": -0.04}, "spin_polarisation_at_fermi_level_percent": 70, "with_spin_orbit": {"sizes_of_spin_moments_μB": {"Ce": 0.72}, "net_spin_moment_μB_per_formula_unit": 0.82}, "without_it_on_the_same_k_points": {"sizes_of_spin_moments_μB": {"Ce": 0.76}, "net_spin_moment_μB_per_formula_unit": 0.86}, "list_of_orders": [{"order": "spins opposed in half of the Ce–Ce pairs at 3.82 Å, all at 3.89 Å and half of the other Ce–Ce pairs at 4.18 Å", "energy_meV_per_magnetic_atom": -10.2}, {"order": "spins opposed in all of the Ce–Ce pairs at 3.82 Å, none at 3.89 Å and none of the other Ce–Ce pairs at 4.18 Å", "energy_meV_per_magnetic_atom": -5.4}, {"order": "parallel spins", "energy_meV_per_magnetic_atom": 0}]}, "structure": {"cell": {"a": 3.871, "b": 12.454, "c": 4.165}, "sites": [["Ce", "4c", 0, 0.1478, 0.25], ["Pt", "4c", 0, 0.4293, 0.25], ["H", "4c", 0, 0.7564, 0.25]], "relaxed_in": "r²SCAN", "starting_structure": "a calculated one from the Alexandria database"}, "ground_state": {"method": "r²SCAN", "program": "dft", "energy_above_hull_meV_per_atom": 41}, "notes_on_the_results": {"notes": ["By their coarse meshes of k-points, the list's energies can be several meV off.", "The magnetic order is undecided, since the lowest states are too close to rank with confidence. One of them has opposed spins and no net moment, and the values are for another.", "This is the lowest state found from ten collinear starts. The list's distances and energies, per Ce, are from rougher runs with fewer k-points, on the structure to which parallel spins first relaxed. With the two compared states relaxed and with the full k-points, the best other state lies 0.5 meV per Ce higher. The list leaves out further states, from +3.4 up.", "Parallel spins gain 12.6 meV per Ce by a distortion that changes the crystal's symmetry, to which an opposed order led, and the comparison allows for that. Much of that gain may come from another filling of the f orbitals, and not from the atoms' moves.", "A distortion to a lower symmetry strains the crystal by up to 0.6% and shifts atoms by up to 0.02 Å, which is averaged out in the structure that is given."]}}